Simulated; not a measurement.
{"step": "Al(CH3)2F* → Al(CH3)2* + F*", "face": "Al₃Ta(110)", "about": "Part of a network of reactions for the thermal atomic layer deposition of Al3Ta on itself. The slab was cut from the crystal at rev-vdW-DF2's lattice (a = 3.846, c = 8.550 Å), and is 8.1 Å thick, with its lowest 57% of atoms held and Al outermost. In rev-vdW-DF2 it had the lowest surface energy of 23 endings of 9 low-index faces that aren't polar, each in its smallest cell, at chemical potentials midway between those of the film's equilibria with its two neighbouring solids. In rev-vdW-DF2's tests of this slab with Cl, CO and an adatom, a finer k-mesh than the energies' moved an energy of adsorption by up to 0.01 eV (0.7%), a wider cell (where the site was the same) by 0.01 eV (0.6%), and more held layers by 0.04 eV (2.3%), where the percentages are of those energies' mean size.", "method": "Plane-wave PAW DFT in our DFT code. rev-vdW-DF2 made the structures and vibrations, from starts that learned potentials proposed, and r²SCAN+rVV10, optB88-vdW and RPBE are single points on those structures. optB88-vdW is close kin to rev-vdW-DF2, so their agreement shows little, and RPBE has no dispersion, so it binds large fragments too weakly. A star marks what is adsorbed. Each fragment is alone in its cell on a clean face, where a film that grows is crowded and rough. Energies are electronic, with no zero-point energy unless they say so. The slab is Al66Ta18, with its lowest 48 atoms held, in a cell of 1.40 nm² by 25 Å, with a dipole correction. Its k-mesh is 2×2 shifted for structures and 3×3 for energies, which are extrapolated from a Gaussian smearing of 0.2 eV. Each energy had a search for lower electronic states. rev-vdW-DF2's also tested for a magnet, and the other methods have spin only where it found one. Wavenumbers are with the slab held still, so by the reduced mass the stretch of a bond to one of its atoms is too low, by up to about half where that atom is much the lighter. Reactants and products are each at their lowest found, and apart, from runs that aren't among those timed here. Free molecules and solids were relaxed in rev-vdW-DF2 too, in cells and meshes of their own, and each method has one cutoff for them and the slab. Atoms count as bonded within 1.22 times the sum of their covalent radii plus 0.1 Å, and hollows of different stacking aren't told apart.", "search": "The learned potential PET-MAD began 18 scans and 40 guesses with the bonds half made, and refined the lowest, which it also tried at 24 other places. Another learned potential climbed from 32 copies of the lowest tops. DFT tried 3 of the lowest paths, and a lower one may exist. Moves between sites and conformers are taken to be faster than the step. One calculator jumped between all these structures, which is the likely cause of any warning on its trajectory's energy.", "known_errors": ["Against 15 barriers of small molecules on Ru, Rh, Ir and NiAl, derived from measurements (three are those of functionals that match molecular beams, one of them RPBE), the mean absolute error was 0.41 eV (46% of the mean size) in rev-vdW-DF2, 0.50 (55%) in r²SCAN+rVV10, 0.35 (39%) in optB88-vdW and 0.16 (18%) in RPBE. On average rev-vdW-DF2 put the 7 from the gas 0.56 eV (77%) too low, the 5 splittings on the surface 0.29 eV (31%) too low and the 3 recombinations 0.28 eV (22%) too high. In rev-vdW-DF2, 29 differences between them of over 0.2 eV (0.87 on average) were 58% off, and 86% had the right sign. So rev-vdW-DF2 missed our pass mark (0.2 eV and 25%, with differences under 50% off and 85% right in sign). RPBE met it. Trends between faces are barely tested. No measured case had a halogen, a precursor or a large ligand, or was on Mo or a silicide.", "In all 26 whole reactions that were checked against tabulated enthalpies (of metal halides, carbonyls and RuO₄), all four methods put the way from the gaseous precursor to the film too far uphill, by a mean 1.6 to 1.9 eV a molecule (47% to 57% of the mean size). Their spread doesn't show this error, and how it's shared among the steps is unknown.", "A random 162 steps were searched again on PET-MAD alone, about three times as hard and from another seed. In rev-vdW-DF2 its top was over 0.1 eV lower (about 14% of a typical barrier) in 24, and that much higher in 11. Only 10 of the lower ones were converged saddles that lead to the products, and those were at most 0.5 eV lower.", "As a test of the program alone, VASP made r²SCAN+rVV10 single points on the same structures for 1099 steps of smaller fragments without spin. Its barriers differed from our DFT code's by a mean 0.004 eV (0.6% of their mean size), and by at most 0.03."], "outcome": "The top is a saddle that was converged on DFT's forces, with a negative curvature along its mode. DFT relaxations from its two sides gave the structures before and after it. Those could stop at 0.05 eV/Å, so either may be a shelf and no true minimum.", "top_above_the_reactants_eV": {"rev-vdW-DF2": 0.63, "r²SCAN+rVV10": 0.74, "optB88-vdW": 0.65, "RPBE": 0.59, "range": "0.15 eV, 23% of their mean size (0.11 eV without RPBE)"}, "top_above_the_free_molecule_eV": {"rev-vdW-DF2": -0.93, "r²SCAN+rVV10": -1.09, "optB88-vdW": -0.9, "RPBE": -0.18, "range": "0.91 eV, 117% of their mean size (0.19 eV without RPBE)", "signs": "agree"}, "reaction_energy_eV": {"rev-vdW-DF2": 0.64, "r²SCAN+rVV10": 0.8, "optB88-vdW": 0.63, "RPBE": 0.57, "range": "0.23 eV, 35% of their mean size (0.17 eV without RPBE)", "signs": "agree"}, "rates": {"about": "By transition-state theory, at kT/h over the highest in free energy of the top and the two sides, with no tunnelling, diffusion or count of equivalent paths. Where two fragments meet, a constant is per site, and is to be multiplied by both coverages. The adsorbate's atoms vibrate harmonically on a rigid slab, with imaginary modes and those under 50 cm⁻¹ raised to that, which understates the entropy of what is loosely bound.", "°C": [200, 300, 400], "forward": {"rev-vdW-DF2_zero_point_change_to_the_top_eV": -0.04, "rev-vdW-DF2_prefactor_over_the_top_at_300_°C_per_s": "1.4e+13", "log10_rate_constant_per_s": {"rev-vdW-DF2": [6.8, 7.9, 8.8], "r²SCAN+rVV10": [5.6, 7.0, 8.0], "optB88-vdW": [6.6, 7.8, 8.6], "RPBE": [7.2, 8.3, 9.0], "range": [1.6, 1.3, 1.0], "range_without_RPBE": [1.2, 0.9, 0.8]}}, "backward": {"rev-vdW-DF2_zero_point_change_to_the_top_eV": 0.0, "rev-vdW-DF2_prefactor_over_the_top_at_300_°C_per_s": "2.0e+12", "log10_rate_constant_per_s": {"rev-vdW-DF2": [12.4, 12.4, 12.4], "r²SCAN+rVV10": [13.0, 12.9, 12.8], "optB88-vdW": [12.2, 12.2, 12.3], "RPBE": [12.1, 12.1, 12.2], "range": [0.9, 0.8, 0.6], "range_without_RPBE": [0.8, 0.7, 0.5]}}, "from_the_gas": {"about": "Of an ideal gas that is trapped at every collision, and then either leaves or takes this step, on 15 sites a nm².", "collisions_per_site_and_s_at_10_Pa": [9300.0, 8400.0, 7800.0], "log10_chance_per_collision": {"rev-vdW-DF2": [0.0, 0.0, 0.0], "r²SCAN+rVV10": [0.0, 0.0, 0.0], "optB88-vdW": [0.0, 0.0, 0.0], "RPBE": [-3.7, -3.9, -4.0], "range": [3.7, 3.9, 4.0], "range_without_RPBE": [0.0, 0.0, 0.0]}}}, "in_rev-vdW-DF2": {"apart": {"Al(CH3)2F*": "Al to 2 Al and 1 Ta; C to 1 Al; F to 1 Al", "Al(CH3)2*": "Al to 4 Al and 1 Ta", "F*": "F to 2 Al"}, "along_the_path": {"before": {"eV_against_the_top_on_the_structures_mesh": -0.6, "parting_Al1–F10_Å": 1.87, "bonded": "Al to 4 Al and 1 Ta; C to 1 Al; F to 1 Al"}, "top": {"eV_against_the_top_on_the_structures_mesh": 0.0, "parting_Al1–F10_Å": 2.78, "bonded": "Al to 4 Al and 1 Ta; C to 1 Al; F to 2 Al"}, "after": {"eV_against_the_top_on_the_structures_mesh": -0.07, "parting_Al1–F10_Å": 2.95, "bonded": "Al to 3 Al and 1 Ta; C to 1 Al; F to 2 Al"}}, "at_the_top": {"bonds_to_the_slab_Å": {"Al1–Al(s)": [2.66, 2.79, 3.13, 3.17], "Al1–Ta(s)": [2.67], "C2–Al(s)": [2.17], "F10–Al(s)": [1.79, 2.38]}, "own_bonds_Å": {"Al1–C2": 2.27, "Al1–C6": 1.97}, "bader_charge_e": "not given, as its basins were doubtful", "work_function_eV": {"clean": 4.01, "with_it": 4.01}, "d_band_centre_of_the_bonded_atoms_when_clean_eV": 0.47, "largest_move_of_a_slab_atom_Å": 0.19, "wavenumbers_cm-1": "101i 62 91 98 116 144 149 158 173 222 265 373 436 509 607 624 635 673 1176 1191 1380 1385 1393 1401 2900 2925 2956 2994 3001 3005", "structure_Å": "Al1 0.00 0.00 1.41; C2 -1.39 1.55 2.32; H3 -2.10 2.39 2.33; H4 -0.58 1.86 2.99; H5 -1.95 0.73 2.81; C6 0.94 -0.41 3.09; H7 1.42 0.49 3.52; H8 0.25 -0.82 3.84; H9 1.73 -1.16 2.92; F10 -0.41 -2.74 1.57; Ta(s) -0.01 -0.30 -1.24; Al(s) 1.35 -2.45 0.00; Al(s) -1.42 1.89 0.18; Al(s) -1.43 -2.51 0.11; Al(s) 1.39 1.90 -0.08"}}, "notes": ["No barrier was sought between the gas and its adsorbed state.", "In r²SCAN+rVV10 the top lies below the reactants or the products, so the barrier is only the rise to the higher of those."], "run_times": ["a search for a fragment's poses with the learned potential PET-MAD (94 atoms): 645 s on 16 vCPUs (Intel Xeon).", "a search for a step's saddles with the learned potential PET-MAD (94 atoms): 836 s on 16 vCPUs (Intel Xeon).", "rev-vdW-DF2 search for a saddle and its ends in our DFT code, with the learned potential PET-MAD choosing the steps, 2 runs (94 atoms): 422 to 679 s each on 16 vCPUs (AMD EPYC, Intel Xeon).", "rev-vdW-DF2 relaxation of a slab in our DFT code (84 atoms): 35 s on 16 vCPUs (AMD EPYC).", "rev-vdW-DF2 single point on a slab in our DFT code, with a search for lower electronic states, 3 runs (84 to 94 atoms): 18 to 1,372 s each on 16 vCPUs (AMD EPYC, Intel Xeon).", "r²SCAN+rVV10 single point on a slab in our DFT code, with a search for lower electronic states, 2 runs (84 to 94 atoms): 126 to 195 s each on 16 vCPUs (AMD EPYC).", "optB88-vdW single point on a slab in our DFT code, with a search for lower electronic states, 2 runs (84 to 94 atoms): 29 to 77 s each on 16 vCPUs (AMD EPYC).", "RPBE single point on a slab in our DFT code, with a search for lower electronic states, 2 runs (84 to 94 atoms): 28 to 38 s each on 16 vCPUs (AMD EPYC).", "searches for saddles and their ends with a learned potential, and not DFT (94 atoms): 31 s on one shared H100.", "rev-vdW-DF2 force constants of an adsorbate by finite differences in our DFT code, 2 runs (94 atoms): 505 to 793 s each on 16 vCPUs (AMD EPYC, Intel Xeon)."]}